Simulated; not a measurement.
{"formula": "SrLaRu2Ge2", "space_group": "P4mm", "property": "electron–phonon coupling and superconductivity", "method": {"name": "Harmonic phonons and their coupling to the electrons by linear response in r²SCAN, without spin–orbit coupling, and then the isotropic Eliashberg equations, with an assumed μ* of 0.13, the conventional value (arXiv:cond-mat/9604124), which we take at the phonons' root mean square energy", "program": "dft", "known_error": "In our tests on 39 superconductors it gave 0.3 to 5.5 times the measured transition temperature, and typically 1.3 times, on 20 its λ was typically 1.5 times the value inferred from experiment, and a few metals that hardly superconduct, or don't, got transitions of up to 12 K."}, "notes": ["The mesh of phonons stands for a supercell 11 Å wide. The electrons' smearing of 0.4 eV, with which the phonons were calculated, can hide a weak charge-density wave. For the sums over the Fermi surface, the phonons and their coupling were interpolated onto a much denser mesh.", "A transition temperature of zero means that none was found down to 0.1 K.", "Our own script gets the gap at 0 K, which is Δ and not 2Δ, from the isotropic transition by Mitrović's fit, the coherence length from that gap, and the penetration depth from λ and the plasma energy, as means over directions for a crystal without defects."], "caution": "Some of these results are doubtful; see the notes after them.", "structure": {"cell": {"a": 4.358, "c": 7.191}, "sites": [["Sr", "1a", 0, 0, 0], ["La", "1b", 0.5, 0.5, 0.3821], ["Ru", "2c", 0.5, 0, 0.6739], ["Ge", "1a", 0, 0, 0.5034], ["Ge", "1b", 0.5, 0.5, 0.8476]], "relaxed_in": "r²SCAN", "starting_structure": "a calculated one from the Open Quantum Materials Database"}, "values": {"electron_phonon_coupling_lambda": 0.4, "lambda_by_the_element_that_moves": {"Sr": 0.07, "La": 0.09, "Ru": 0.13, "Ge": 0.11}, "three_lowest_branches_share_of_lambda_percent": 37, "most_strongly_coupled_share_of_the_zone_that_gives_half_of_lambda_percent": 46, "superconducting_temperature_K": 0.22, "superconducting_temperature_at_other_mu_star_K": {"0.10": 0.53, "0.16": 0}, "superconducting_temperature_anisotropic_K": 0.27, "superconducting_temperature_by_mcmillans_formula_K": 0.27, "superconducting_temperature_by_allen_and_dynes_formula_K": 0.27, "superconducting_gap_meV": 0.034, "london_penetration_depth_nm": 92, "coherence_length_nm": 1200, "sommerfeld_coefficient_with_phonon_enhancement_mJ_per_K2_per_mol_of_formula_units": 14, "states_of_both_spins_at_fermi_level_per_eV_per_atom": 0.73, "plasma_energy_eV": 2.5, "root_mean_square_fermi_speed_1e6_m_per_s": 0.28, "coupling_weighted_logarithmic_mean_phonon_energy_meV": 13, "coupling_weighted_root_mean_square_phonon_energy_meV": 16, "lambda_times_mean_square_phonon_energy_meV2": 100, "phonon_energy_below_which_half_of_lambda_lies_meV": 13, "highest_phonon_energy_meV": 31}, "ground_state": {"method": "r²SCAN", "program": "dft", "energy_above_hull_meV_per_atom": 28, "magnetic_order": "none"}, "notes_on_the_results": {"notes": ["The density of states is averaged over much less than 0.1 eV, and a mean over that range differs from it.", "The anisotropic transition temperature is from equations that let the gap vary over the Fermi surface, and follow the density of states away from the Fermi level. At a quarter of that temperature, the middle 90% of the states at the Fermi level have gaps of 0.029 to 0.049 meV, a spread of 50% of their mean. With a transition under 1 K, that spread is unsure, and isn't among the values.", "With an eighth of the points on the mesh for the Fermi surface, λ comes out 1% higher, and the transition within 0.1 K. The full mesh's density of states is within 3% of the converged one. The phonons' own mesh wasn't refined. At q = (0, 0, 0.5), q = (0.5, 0, 0.5) and q = (0.5, 0.5, 0.5) in the reciprocal axes of the cell that is given, where a distortion would double the primitive cell, the phonons are merely interpolated, so an instability there could be missed."]}, "run_times": {"this_property": ["r²SCAN single point, 2 runs (6 atoms): 9 s (64 k-points) and 37 s (640 k-points) on 4 vCPUs (Intel Xeon).", "r²SCAN relaxation (6 atoms, 294 k-points, 2 steps): 11 s on 4 vCPUs (Intel Xeon).", "r²SCAN DFPT electron–phonon coupling with its ground state, Boltzmann resistivity and Eliashberg equations (6 atoms, 216 k-points, 8-point q-mesh, 4,096-point fine k- and q-mesh): 34 min on 16 vCPUs (Intel Xeon).", "Together these used 9.2 vCPU-hours."]}}